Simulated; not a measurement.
{"formula": "Sm3Ni6Ga2", "space_group": "Im-3m", "property": "electric field gradients and quadrupole couplings", "method": {"name": "r²SCAN", "program": "our DFT code", "known_error": "In our tests on 74 crystals, 83 quadrupole couplings of various elements lay typically 10% from the measured ones, and within 25% four times in five, though small ones can be far off."}, "notes": ["The gradients are for atoms at rest. Vzz is the tensor's principal value of largest size. A coupling is the size of eQVzz/h, for the isotope's tabulated quadrupole moment Q (Stone, IAEA, INDC(NDS)-0833, 2021).", "The gradient at Ni is less sure than the known error says. In our repeats of gradients over 0.3 × 10²¹ V/m² that passed our other checks, our DFT code's and VASP's sizes differed by over a quarter at 17 of 48 sites of Ni and 12 of 44 of Ir, against 4% of all others.", "In our tests on five metals of lanthanides with 4f in the core, each relaxed in both codes, our DFT code's and VASP's gradients at atoms other than the lanthanide and Pt differed by up to a quarter, and small ones and their asymmetries by more.", "Any hyperfine field from the 4f moments of Sm is left out.", "The remaining notes are on the crystal's structure and ground state.", "Sm is calculated as trivalent, with its 4f electrons held in the core, so their moment and levels are left out. Its PAW file is pslibrary's, regenerated with an added f projector that was set by agreement with VASP."], "caution": "Some of these results are doubtful; see the notes after them.", "structure": {"cell": {"a": 8.925}, "sites": [["Sm", "12e", 0.2919, 0, 0], ["Ni", "24h", 0, 0.3352, 0.3352], ["Ga", "8c", 0.25, 0.25, 0.25]], "relaxed_in": "r²SCAN", "starting_structure": "a measured one from the Crystallography Open Database"}, "values": {"sites": {"Sm": {"Vzz_1e21_V_per_m2": null}, "Ni": {"Vzz_1e21_V_per_m2": -2.58, "asymmetry": 0.06, "isotope": "61Ni", "quadrupole_coupling_size_MHz": 10.1, "highest_NQR_line_MHz": 5.06}, "Ga": {"Vzz_1e21_V_per_m2": 3.52, "asymmetry": 0.0, "Vzz_axis": "along ⟨111⟩", "isotope": "69Ga", "quadrupole_coupling_size_MHz": 14.6, "highest_NQR_line_MHz": 7.28}}}, "ground_state": {"method": "r²SCAN", "program": "our DFT code", "energy_above_hull_meV_per_atom": 1, "magnetic_order_without_4f_moments": "none"}, "notes_on_the_results": {"notes": ["In 10²¹ V/m², Vzz comes out as +14.7 (asymmetry 0.00) at Sm. That isn't given as a value, since the 4f electrons are frozen as a round shell, which leaves out their own gradient.", "Among the atoms of Ga, Vzz lies along 4 different directions.", "By Löwdin's projections, Ga's p orbital along the axis of Vzz holds 0.88 electrons, and the two across it 0.89 each on average. These counts move charge from anions to cations, so they compare only between sites with like neighbours, and to about 0.03 electron. In our tests an imbalance of under 0.2 electron followed the gradient poorly.", "At Ni, a coarser mesh of k-points may change the gradient by up to a quarter, or by 0.04 × 10²¹ V/m² where it is small."]}, "run_times": {"this_property": ["Our DFT code, r²SCAN single point with electric field gradients (22 atoms, 500 k-points): 21 s on 16 vCPUs (AMD EPYC).", "Our DFT code, r²SCAN single point with electric field gradients (22 atoms, 7×7×7 k-mesh): 37 s on 4 vCPUs (AMD EPYC).", "Our DFT code, r²SCAN single point (22 atoms, 7×7×7 k-mesh): 62 s on 4 vCPUs (AMD EPYC).", "Together these used 12 vCPU-minutes."]}}